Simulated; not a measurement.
{"property": "adsorption energy", "adsorbate": "S", "adsorbate_name": "sulfur atom", "adsorbate_formula": "S", "surface": "bare Ru(0001)", "series": ["Adsorption of single atoms on bare Ru(0001), changing the element", "Adsorption of S on the close-packed faces of bare metals, changing the metal", "Adsorption of S on the metals, nitrides and oxides that meet in selective deposition, changing the surface", "Adsorption of S on Ru(0001), changing how the surface is ended"], "definition": "The energy of the slab with one adsorbate, less those of the relaxed clean slab and the free adsorbate, so that a negative one means binding. It has no zero-point, thermal or spin–orbit term.", "method": "Plane-wave PAW DFT, with a dipole correction and Gaussian smearing of 0.2 eV, extrapolated to none. r²SCAN+rVV10 relaxed the slabs at a cutoff of 570 eV with a shifted 2×2 mesh, and their energies are single points with a shifted 3×3 mesh. rev-vdW-DF2, vdW-DF2 and RPBE each relaxed the lowest structure and its references again, with no search of its own (so a looser form may be lower in it) and with the slab scaled to its own lattice, at 510 eV (570 for vdW-DF2). The free adsorbate is in a box, at Γ with 0.01 eV of smearing. The DFT code's cutoffs are the middle of a smooth edge, and its single points have its search for lower electronic states. The slab's runs have no spin, and that with the adsorbate was tested for a magnetic state.", "slab": "The slab was cut from the bulk crystal, with 4 atomic layers. The lowest 2 are held at the bulk's places. Its cell has 64 Ru, and one adsorbate on one side, which is 0.99 per nm².", "search": "The learned potential PET-MAD with D3 and another learned potential proposed poses from 128 starts and 8 further moves. DFT took a few steps in 2 trials, and went on to relax 2. The search didn't look for reactions with the surface or for sites beneath it, which may lie lower. Starts were put in contact, so a barrier may lie between the gas and a structure here.", "known_errors": "Against 21 measured energies of atoms, CH₃, CO and NO on late transition metals, most at a higher coverage than ours, r²SCAN+rVV10 failed our check. It missed them by 0.55 eV on average (23% of their mean), always binding too strongly, and changes between like cases by 0.14 eV (38%). The other methods' errors in the energies were 20% in rev-vdW-DF2, 8% in vdW-DF2 and 8% in RPBE. For CO and NO alone r²SCAN+rVV10's error was 51%, and it put CO on another site on 4 of 5 metals where it is measured on top. None of those adsorbates had S. Against the RPA on its own structures, on Cu, Ru, Mo and TiN, r²SCAN+rVV10 bound molecules more strongly by 0.42 eV on average (44%, in 38 cases), and atoms and radicals by 0.45 eV (12%, in 17). rev-vdW-DF2 did so by 21% and 13%. In 70 random cases, two searches that were at least as thorough as this one differed by over 0.05 eV in five (by up to 1.2 eV, or about 50%), and in a sixth only one of them found a minimum with the molecule whole. So a lower structure is missed in a few per cent or more. In 25 cases, 1.3 to 2 times the area moved the energy by 0.02 eV on average (1%), and 0.19 at most. On ten metallic faces two more held layers moved CO's and O's energies by 0.06 eV on average (2%), and by 0.13 at most.", "adsorption_energy_eV": {"r²SCAN+rVV10": -6.03, "rev-vdW-DF2": -5.9, "vdW-DF2": -4.97, "RPBE": -5.3}, "in_r²SCAN+rVV10": {"geometry": {"about": "A bond here is a distance within 0.4 Å of the sum of two covalent radii, or 0.3 Å with H.", "binding": "It is bonded to 3 Ru of the surface, in a hollow with an atom of the next layer beneath it.", "bonds_to_the_surface": {"adsorbate S to surface Ru": {"ang": [2.3, 2.3, 2.3], "bond_index_ICOBI": [0.56, 0.56, 0.56]}}, "height_of_its_lowest_S_over_the_outermost_Ru_ang": 1.66, "largest_move_in_the_slab_but_for_H_ang": {"Ru": 0.12}, "shortest_distance_to_its_periodic_images_ang": 10.79}, "parts_of_the_energy_eV": {"straining_the_slab": 0.21, "joining_the_two_in_those_shapes": -6.24}, "rVV10's_term_within_the_whole_eV": -0.21, "bader_charges_e": {"net_on_the_adsorbate's_atoms": -0.5, "at_its_closest_bonds_before_and_after": {"surface Ru": [-0.06, 0.08]}}, "work_function_clean_and_covered_eV": [5.15, 5.18], "d_band_centre_of_the_clean_site_from_the_fermi_level_eV": {"Ru": -1.59}, "moments_muB": {"free_adsorbate": 2.0, "clean_slab": 0.0, "slab_with_the_adsorbate": 0.0, "of_which_on_the_adsorbate_by_hirshfeld": 0.0}, "vibrations": {"about": "Harmonic and unscaled. The slab is fixed but for atoms bonded to the adsorbate (unless 6.5 or more times as heavy as their partner), so some modes are partly the slab's. The zero-point change is with all of it fixed. The adsorbed list has only modes with over 12% of their kinetic energy on the adsorbate. Modes against the surface are rough, and those under 100 cm⁻¹ aren't listed.", "adsorbed_per_cm": [374], "change_of_zero_point_energy_on_adsorption_eV": 0.05}, "other_relaxed_structures": [{"binding": "It is bonded to 3 Ru of the surface, in a hollow with no atom of the next layer beneath it.", "closest_bonds": ["adsorbate S to surface Ru, 2.32 Å", "adsorbate S to surface Ru, 2.32 Å"], "energy_from_the_same_zero_eV": -5.93}], "structure": {"about": "In Å, from the slab's nearest atom, with z along the outward normal.", "cell_ang": [[10.788, 0.0, 0.0], [-5.394, 9.343, 0.0], [0.0, 0.0, 23.0]], "adsorbate": ["S 1.43 0.83 1.60"], "nearest_atoms_of_the_slab": ["Ru 0.00 0.00 0.00", "Ru 2.86 0.00 0.00", "Ru 1.43 2.48 0.00", "Ru -1.29 2.40 -0.07", "Ru 1.43 -2.33 -0.07", "Ru 4.17 2.41 -0.07", "Ru 1.44 0.83 -2.14", "Ru -2.60 0.05 -0.07", "Ru 0.09 4.71 -0.06", "Ru -1.26 -2.28 -0.07"]}}, "as_the_other_functionals_relaxed_it": {"rev-vdW-DF2": {"lattice_longer_by_percent": 0.5, "bond_from_its_S_to_Ru_ang": 2.31}, "vdW-DF2": {"lattice_longer_by_percent": 3.6, "bond_from_its_S_to_Ru_ang": 2.37}, "RPBE": {"lattice_longer_by_percent": 1.4, "bond_from_its_S_to_Ru_ang": 2.33}}, "orbital_levels_from_the_vacuum_eV": {"about": "An empty level within 1.2 eV of the vacuum is left out.", "r²SCAN+rVV10": {"free_adsorbate": {"highest_filled": -6.37, "lowest_empty": -5.07}}}, "runs_below": "They are those on the slab with its adsorbate, and any that ran out of memory. The references' had like inputs, and are left out with their warnings. The first steps were stopped after six on purpose, which the DFT code can call a failure.", "run_times": ["relaxations with a learned potential, and not DFT (65 atoms): 4 s on one shared H100.", "search for poses with the learned potential PET-MAD-S 1.6.0 and D3 (65 atoms): 169 s on 16 vCPUs (Intel Xeon).", "r²SCAN+rVV10 first steps from several poses in the DFT code (65 atoms): 269 s on 8 vCPUs (AMD EPYC).", "r²SCAN+rVV10 forces at displaced structures, for vibrations, in the DFT code (65 atoms): 1,035 s on 8 vCPUs (AMD EPYC).", "r²SCAN+rVV10 single point (65 atoms): 789 s on 16 vCPUs (AMD EPYC).", "r²SCAN+rVV10 single point (65 atoms): 278 s on 8 vCPUs (AMD EPYC).", "rev-vdW-DF2 relaxation (65 atoms): 63 s on 8 vCPUs (AMD EPYC).", "rev-vdW-DF2 single point (65 atoms): 61 s on 8 vCPUs (AMD EPYC).", "vdW-DF2 relaxation (65 atoms): 102 s on 8 vCPUs (AMD EPYC).", "vdW-DF2 single point (65 atoms): 133 s on 8 vCPUs (Intel Xeon).", "RPBE relaxation (65 atoms): 48 s on 8 vCPUs (AMD EPYC).", "RPBE single point (65 atoms): 49 s on 8 vCPUs (AMD EPYC)."]}